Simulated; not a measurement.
{"material": "amorphous SiO₂/largely crystalline HfO₂ with an oxide layer of 50% Ca and 50% Sc", "family": "dipole layers between amorphous silica and largely crystalline hafnia", "design": {"dopant": "Sc", "codopant": "Ca", "share": 50}, "added_cations_1e14_per_cm2": {"Ca": 3.63, "Sc": 3.63}, "method": "Learned potentials made this structure. NEP89 quenched the two films, and PET-MAD relaxed them, and then, with every mass set to 25 u, melted the middle of the stack at 5000 K, held it at 3200 K for 4.5 ps, cooled it to 1400 K in 9 ps and then to 100 K, and relaxed it. r²SCAN at 500 eV (PAW, Γ point, dipole correction) then relaxed it for up to 12 steps, towards 0.12 eV/Å. Atoms tagged 0 stayed where the potentials put them, and those tagged 2 moved as one body. The undoped stacks' and crystalline oxides' values were calculated beforehand in the DFT code, with the same PAW files. A threshold shift is the vacuum step of a blank, which is the same stack with a layer of HfO₂, less this stack's.", "check_against_measurements": "This method missed its check: for six elements, differences between mean shifts were 0.32 V off, where 0.25 was allowed and predicting no change gives 0.44. That supports a large change's direction, and not its size. The other quantities are unchecked. No measured shift was compared for Ca. Measured with Sc alone, in other stacks: −0.05 V for a whole film of its oxide, with fixed charge taken out (Adachi et al., ECS Transactions 11(4), 157, 2007).", "limits": "There is no silicon channel, gate metal or fixed charge, and the layer was put at the interface by hand. The potentials have no explicit long-range electrostatics. PET-MAD's energies favour large dipoles more than r²SCAN's do, so it probably exaggerates differences between layers. The slab's free faces can set its gap. The melt's height is fixed by an assumed volume for each oxide, which the added thickness mostly repeats.", "note": "This is one small glass. Its step scatters from glass to glass by 0.6 to 1.2 V, depending on the layer, so only the mean of many is a prediction. A state's shares are as the DFT code divides it among the atoms, and another division would give other shares.", "zero_of_the_shifts": "The blank only adds HfO₂ to HfO₂, which should shift nothing, yet its vacuum step lies 0.26 ± 0.05 V from that of the stack with no layer, for an unknown cause. So the zero of these shifts is unsure by about that much, and those from the blank were mostly more negative than the measured ones.", "threshold_shift_of_all_cells_V": {"mean": -0.496, "standard_error": 0.076, "cells": 128, "mean_from_the_stack_with_no_layer": -0.231}, "r2SCAN": {"vacuum_step_hafnia_less_silica_eV": -1.528, "slab_gap_eV": 4.209, "highest_filled_state_shares": {"Si": 0.01, "O": 0.93, "Hf": 0.04, "Sc": 0.01, "Ca": 0.0}, "lowest_empty_state_shares": {"Si": 0.0, "O": 0.4, "Hf": 0.6, "Sc": 0.0, "Ca": 0.0}, "threshold_shift_V": -0.494, "largest_force_left_eV_per_angstrom": 0.104, "dopants": {"Ca": {"effective_coordination_number": 4.99, "oxygen_bond_angstrom": 2.383, "share_of_its_oxygens_on_Si": 0.7, "share_of_its_oxygens_on_Hf": 0.35}, "Sc": {"effective_coordination_number": 4.81, "oxygen_bond_angstrom": 2.077, "share_of_its_oxygens_on_Si": 0.67, "share_of_its_oxygens_on_Hf": 0.27}}, "Si_O_Si_bridges": 39, "oxygens_on_one_Si": 18, "O_O_bonds": 0}, "structure_from_the_learned_potentials": {"cell_angstrom": [10.5, 10.5, 29.0], "elements": "Si O Si O Si O Si Si O O O Si O Si O O O Si O O O O Si O Si O O O O Si O O O O O O Si Si Si Si Si O O O O O Si O O O O O O O O O Si O O O Si Si O O O Si O Si O O Si Si O O Hf Hf O O Hf O Hf O O O O Hf Hf O Hf O Hf O O Hf O O O O O Hf O Hf O O O O Hf O O O O Hf O O Hf O O Hf Hf O O Hf O Hf Hf O Hf O O O Hf O O O Hf O O O O O O Hf Hf O Sc O Ca Ca O Sc Sc O O O Ca O O Sc Ca O O O", "tags": "010100001111110111111101100110010010111010000111100000100001010011010010121221122121122112221112211121211111221211112211122212121221221222121222111111111111111111", "positions_angstrom": [[3.743, 9.258, 7.396], [2.257, 2.94, 14.834], [0.996, 9.025, 6.555], [5.448, 5.105, 13.078], [5.669, 6.847, 7.562], [3.729, 0.395, 7.61], [1.188, 6.043, 6.236], [9.689, 3.949, 6.004], [6.476, 9.882, 11.604], [1.448, 0.042, 12.946], [10.121, 5.89, 12.558], [8.72, 1.314, 9.476], [1.644, 7.02, 10.01], [1.908, 5.453, 10.405], [6.398, 7.084, 8.988], [5.842, 8.43, 13.623], [5.278, 3.664, 10.948], [6.194, 7.744, 15.032], [0.46, 4.689, 10.029], [8.741, 10.36, 10.167], [7.235, 6.569, 14.77], [9.027, 9.71, 12.58], [3.985, 4.706, 6.357], [5.762, 2.809, 14.532], [6.299, 4.572, 11.826], [5.349, 4.508, 5.431], [6.988, 3.467, 7.265], [9.237, 2.438, 10.504], [9.576, 9.128, 15.15], [10.188, 5.199, 8.67], [9.614, 4.097, 7.631], [1.626, 7.908, 12.609], [8.946, 6.193, 8.954], [3.477, 3.138, 6.595], [2.108, 5.394, 12.03], [4.702, 2.614, 8.677], [2.459, 3.509, 16.328], [5.345, 9.688, 12.76], [3.998, 3.268, 10.027], [4.295, 1.884, 7.292], [6.292, 1.332, 14.749], [2.595, 9.152, 6.247], [4.532, 5.652, 7.607], [8.241, 4.316, 5.299], [0.747, 9.041, 8.166], [3.129, 4.658, 9.704], [1.107, 6.391, 12.958], [8.124, 7.959, 10.775], [5.29, 0.466, 13.768], [8.18, 1.117, 6.26], [0.695, 7.567, 5.888], [9.844, 1.242, 8.27], [0.072, 10.287, 6.067], [0.232, 5.026, 5.418], [1.646, 9.593, 10.608], [2.716, 5.594, 5.832], [6.854, 4.629, 6.113], [5.634, 1.477, 6.48], [7.288, 1.22, 8.671], [7.459, 3.688, 12.536], [9.772, 1.103, 6.618], [8.064, 9.479, 11.339], [5.046, 8.304, 7.06], [3.22, 8.6, 8.79], [7.187, 5.533, 10.866], [7.688, 6.708, 9.888], [6.85, 6.189, 6.623], [1.733, 8.516, 9.383], [0.929, 5.877, 7.846], [10.278, 2.436, 5.82], [2.186, 9.341, 12.175], [7.044, 1.832, 7.175], [4.798, 7.555, 15.862], [3.038, 3.016, 21.688], [5.518, 1.033, 18.259], [1.79, 6.508, 23.275], [5.893, 4.763, 23.699], [9.069, 4.288, 14.57], [2.844, 10.103, 19.514], [0.643, 4.759, 23.701], [1.79, 3.01, 23.275], [1.741, 1.413, 19.742], [8.288, 3.01, 21.689], [7.144, 1.524, 19.309], [10.287, 1.24, 15.896], [9.702, 8.258, 22.171], [7.04, 3.011, 23.275], [4.152, 6.542, 18.034], [3.076, 2.934, 19.515], [0.646, 8.259, 23.695], [4.452, 8.262, 22.17], [5.567, 10.012, 21.885], [4.25, 4.779, 20.025], [5.484, 4.848, 18.0], [10.411, 2.353, 13.092], [0.645, 1.261, 23.698], [8.287, 6.514, 21.688], [9.561, 4.854, 20.057], [1.031, 4.397, 16.467], [5.297, 8.263, 17.789], [3.086, 4.764, 23.647], [8.223, 6.419, 19.435], [0.316, 6.507, 21.885], [1.341, 9.891, 18.291], [3.823, 8.268, 19.946], [1.781, 4.5, 19.559], [8.254, 10.108, 19.616], [4.127, 10.019, 17.891], [0.318, 3.011, 21.885], [3.036, 10.01, 21.687], [7.866, 0.904, 14.508], [9.703, 4.759, 22.172], [1.492, 6.655, 18.23], [7.102, 4.514, 19.315], [0.421, 1.141, 18.087], [9.048, 8.259, 19.982], [8.337, 1.264, 23.646], [1.789, 10.009, 23.272], [8.318, 10.193, 16.107], [9.577, 1.206, 20.051], [4.274, 1.129, 20.017], [9.703, 1.261, 22.171], [5.894, 1.261, 23.7], [7.038, 6.512, 23.274], [8.43, 3.044, 19.581], [3.087, 8.261, 23.645], [2.921, 6.345, 19.582], [3.086, 1.263, 23.64], [6.519, 6.886, 18.574], [8.334, 4.762, 23.643], [4.452, 4.762, 22.172], [9.26, 6.2, 17.752], [8.338, 8.261, 23.647], [8.286, 10.012, 21.69], [0.276, 4.995, 18.253], [5.566, 3.011, 21.886], [3.037, 6.511, 21.688], [5.895, 8.264, 23.698], [6.256, 0.912, 16.362], [0.314, 10.01, 21.885], [6.618, 4.554, 16.538], [4.454, 1.261, 22.169], [7.04, 10.011, 23.276], [5.566, 6.513, 21.884], [10.114, 0.185, 13.839], [2.223, 2.398, 17.527], [3.88, 3.292, 13.231], [0.945, 1.51, 11.115], [6.868, 8.735, 16.211], [0.057, 3.03, 15.008], [9.37, 3.92, 12.307], [6.513, 9.647, 18.772], [1.254, 6.31, 14.545], [9.846, 3.048, 18.153], [9.471, 6.618, 15.151], [3.821, 9.448, 12.208], [9.17, 10.439, 17.88], [6.967, 4.507, 14.601], [2.71, 6.563, 16.183], [3.027, 2.385, 10.96], [4.796, 2.905, 18.289], [3.68, 4.508, 16.567]]}, "structure_after_r2SCAN": {"cell_angstrom": [10.5, 10.5, 29.0], "elements": "Si O Si O Si O Si Si O O O Si O Si O O O Si O O O O Si O Si O O O O Si O O O O O O Si Si Si Si Si O O O O O Si O O O O O O O O O Si O O O Si Si O O O Si O Si O O Si Si O O Hf Hf O O Hf O Hf O O O O Hf Hf O Hf O Hf O O Hf O O O O O Hf O Hf O O O O Hf O O O O Hf O O Hf O O Hf Hf O O Hf O Hf Hf O Hf O O O Hf O O O Hf O O O O O O Hf Hf O Sc O Ca Ca O Sc Sc O O O Ca O O Sc Ca O O O", "tags": "010100001111110111111101100110010010111010000111100000100001010011010010121221122121122112221112211121211111221211112211122212121221221222121222111111111111111111", "positions_angstrom": [[3.743, 9.258, 7.396], [2.274, 2.554, 14.791], [0.996, 9.025, 6.555], [5.454, 4.865, 13.133], [5.669, 6.847, 7.562], [3.729, 0.395, 7.61], [1.188, 6.043, 6.236], [9.689, 3.949, 6.004], [6.491, 9.693, 11.626], [1.577, -0.23, 13.027], [10.134, 5.568, 12.593], [8.718, 1.172, 9.469], [1.704, 6.932, 9.986], [1.911, 5.354, 10.372], [6.398, 7.084, 8.988], [5.899, 7.999, 13.484], [5.185, 3.508, 11.016], [6.224, 7.31, 14.9], [0.456, 4.636, 9.993], [8.643, 10.149, 10.008], [7.32, 6.173, 14.717], [9.14, 9.656, 12.429], [3.985, 4.706, 6.357], [5.757, 2.416, 14.416], [6.268, 4.42, 11.814], [5.349, 4.508, 5.431], [6.988, 3.467, 7.265], [9.27, 2.192, 10.59], [9.531, 8.727, 15.052], [10.188, 5.199, 8.67], [9.614, 4.097, 7.631], [1.537, 7.67, 12.628], [8.946, 6.193, 8.954], [3.477, 3.138, 6.595], [2.138, 5.228, 11.986], [4.702, 2.614, 8.677], [2.462, 3.063, 16.3], [5.361, 9.32, 12.736], [3.944, 3.166, 10.026], [4.295, 1.884, 7.292], [6.253, 0.943, 14.741], [2.595, 9.152, 6.247], [4.532, 5.652, 7.607], [8.241, 4.316, 5.299], [0.747, 9.041, 8.166], [3.116, 4.555, 9.659], [1.107, 6.119, 12.961], [8.118, 7.766, 10.881], [5.252, -0.003, 13.847], [8.18, 1.117, 6.26], [0.695, 7.567, 5.888], [9.844, 1.242, 8.27], [0.072, 10.287, 6.067], [0.232, 5.026, 5.418], [1.63, 9.424, 10.659], [2.716, 5.594, 5.832], [6.854, 4.629, 6.113], [5.634, 1.477, 6.48], [7.288, 1.22, 8.671], [7.454, 3.52, 12.45], [9.772, 1.103, 6.618], [8.077, 9.332, 11.291], [5.046, 8.304, 7.06], [3.22, 8.6, 8.79], [7.058, 5.394, 10.784], [7.652, 6.603, 9.896], [6.85, 6.189, 6.623], [1.735, 8.437, 9.366], [0.929, 5.877, 7.846], [10.278, 2.436, 5.82], [2.21, 9.058, 12.195], [7.044, 1.832, 7.175], [4.853, 7.034, 15.74], [2.988, 2.509, 21.658], [5.513, 0.542, 18.25], [1.74, 6.001, 23.244], [5.843, 4.256, 23.668], [9.073, 3.886, 14.544], [2.838, 9.59, 19.474], [0.593, 4.252, 23.671], [1.74, 2.503, 23.244], [1.738, 0.916, 19.689], [8.238, 2.503, 21.659], [7.142, 1.016, 19.294], [10.285, 0.805, 15.864], [9.652, 7.751, 22.14], [6.99, 2.504, 23.245], [4.174, 6.128, 17.998], [3.07, 2.443, 19.473], [0.596, 7.752, 23.665], [4.402, 7.755, 22.14], [5.517, 9.505, 21.855], [4.246, 4.296, 19.986], [5.477, 4.377, 17.952], [10.435, 1.992, 13.133], [0.595, 0.754, 23.667], [8.237, 6.007, 21.658], [9.548, 4.35, 20.028], [1.038, 3.962, 16.445], [5.371, 7.792, 17.647], [3.036, 4.257, 23.617], [8.21, 5.917, 19.395], [0.266, 6.0, 21.855], [1.347, 9.401, 18.228], [3.765, 7.769, 19.984], [1.787, 4.003, 19.527], [8.273, 9.605, 19.564], [4.147, 9.485, 17.876], [0.268, 2.504, 21.854], [2.986, 9.503, 21.657], [7.834, 0.557, 14.505], [9.653, 4.252, 22.141], [1.497, 6.166, 18.222], [7.104, 4.017, 19.255], [0.425, 0.654, 18.053], [9.04, 7.754, 19.956], [8.287, 0.757, 23.616], [1.739, 9.502, 23.242], [8.315, 9.802, 16.038], [9.574, 0.705, 20.017], [4.252, 0.623, 19.982], [9.653, 0.754, 22.141], [5.844, 0.754, 23.67], [6.988, 6.004, 23.243], [8.419, 2.542, 19.546], [3.037, 7.754, 23.615], [2.942, 5.867, 19.547], [3.036, 0.756, 23.61], [6.558, 6.404, 18.465], [8.284, 4.255, 23.613], [4.402, 4.255, 22.141], [9.275, 5.724, 17.736], [8.288, 7.754, 23.617], [8.236, 9.505, 21.659], [0.28, 4.51, 18.254], [5.516, 2.504, 21.856], [2.987, 6.004, 21.658], [5.845, 7.757, 23.667], [6.206, 0.539, 16.35], [0.264, 9.503, 21.855], [6.603, 4.094, 16.485], [4.404, 0.754, 22.139], [6.99, 9.504, 23.246], [5.516, 6.006, 21.853], [10.223, -0.152, 13.855], [2.219, 1.93, 17.474], [3.887, 3.031, 13.189], [0.956, 1.227, 11.163], [6.844, 8.349, 16.073], [0.041, 2.642, 15.03], [9.39, 3.591, 12.363], [6.564, 9.15, 18.667], [1.297, 5.983, 14.538], [9.838, 2.558, 18.113], [9.519, 6.236, 15.168], [3.846, 9.061, 12.162], [9.182, 9.953, 17.822], [6.977, 4.127, 14.557], [2.735, 6.138, 16.18], [2.96, 2.244, 10.902], [4.804, 2.417, 18.278], [3.674, 4.059, 16.594]]}, "run_times": ["melt and quench of 2 cells with the learned potential PET-MAD, 64 runs (162 atoms): 2,606 to 8,072 s each on 4 vCPUs (AMD EPYC, Intel Xeon).", "r²SCAN relaxation, 128 runs (162 atoms): 84 to 991 s each on 16 vCPUs (AMD EPYC, Intel Xeon).", "HSE06 single point, 4 runs (162 atoms): 425 to 813 s each on 16 vCPUs (AMD EPYC, Intel Xeon)."]}